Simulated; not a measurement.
{"formula": "HfMoO4", "space_group": "C2/m", "property": "altermagnetism and spin splitting", "method": {"name": "r²SCAN+U (U = 2.7 eV on Mo)", "program": "dft", "known_error": "Its classing of a given order agreed with a second analysis for all 137 antiferromagnets in our tests, so it is as sure as the calculated order and structure."}, "notes": ["These values belong to the calculated collinear order, which may well not be the real one, and another order would have others.", "The values leave out spin–orbit coupling.", "The remaining notes are on the crystal's structure and ground state.", "The gap in r²SCAN+U may be too narrow, but a U on Mo or W can also open a gap in a crystal that is really a metal.", "r²SCAN+U can choose the wrong magnetic order, or give one to a crystal that really has none.", "With a U, an order of the d orbitals can distort a crystal far more than it really does."], "caution": "The crystal's structure or ground state is in some doubt; see the notes after the results.", "structure": {"cell": {"a": 6.747, "b": 6.711, "c": 3.216, "beta": 91.38}, "sites": [["Hf", "2a", 0, 0, 0], ["Mo", "2d", 0, 0.5, 0.5], ["O", "4h", 0, 0.1975, 0.5], ["O", "4i", 0.3098, 0, 0.0119]], "relaxed_in": "r²SCAN+U (U = 2.7 eV on Mo)", "starting_structure": "a calculated one from the Alexandria database"}, "values": {"is_altermagnet": false, "largest_spin_moment_within_a_sphere_μB": 1.15}, "ground_state": {"method": "r²SCAN+U", "program": "dft", "energy_above_hull_meV_per_atom": 56, "magnetic_order": "antiferromagnetic"}, "notes_on_the_results": {"notes": ["In the calculated order, spins are parallel out to 3.22 Å, and opposed in half of the Mo–Mo pairs at 4.76 Å and in half at 5.70 Å. The real crystal's pattern can be another.", "It isn't an altermagnet, since a translation takes one spin's atoms to the other's, which makes the two spins' bands the same at every k-point. None of the orders that were searched is one.", "The remaining notes are on the crystal's structure and ground state.", "The crystal's relaxation began in space group Cmmm with 6 atoms in the primitive cell, and didn't keep that symmetry.", "A U works against bonds between atoms of Mo or W, and favours moments in their place: in our tests with r²SCAN, it removed the pairs of MoO₂'s measured structure, and took the real La₂Mo₂O₇ from 9 to 67 meV per atom above the hull. Here such atoms have moments and lie near enough to bond, so those moments, the structure and any gap may be false, and the crystal may seem more stable than it is."]}}